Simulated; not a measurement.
{"subject": "A step of wet etching: the Si–O bond of SiF₃–OAl(OH)₃⁻, attacked in water by water, with 3 further water molecules", "context": "The cluster is a free molecule that stands for one site of a silicate of Al, with no lattice to hold it. A metal starts with at most four neighbours here, fewer than it has in many solids, and so may react far more easily than its film. Its levels include its uptake of water, which is taken to be fast, so they aren't like for like with a nonmetal's. It can take up only the case's own few waters, which it shares with any second metal, so it may still have too few. The etchant is met in rinses and every aqueous bath. Clusters and etchants are crossed systematically, so this needn't be a workable etch, and one step's rate isn't a film's etch rate.", "cluster_smiles": "[OH][Al-]([OH])([OH])[O:2][Si:1](F)(F)F", "etchant_smiles": "[OH2:3]", "numbered_atoms": "1 is the centre, 2 leaves it, and 3 or an atom like it attacks. Protons on N, O, S and halogens are free to move, so the names are of the starting forms.", "total_charge": -1, "method": {"search": "A learned potential (OrbMol-v2), with a correction for the solvent that we fitted to DFT, searched at random for the complexes, intermediates and saddles, with protons passing directly or by way of the other molecules. It kept only paths on which the named etchant breaks the named bond, though a water may bind the centre too, and which leave the cluster's other bonds whole. So an attack by another of the molecules, on another bond or on a capping group may be faster. It also left out structures with a further bridge to a metal, which can be much lower. Most of that search ran on a quicker network that we taught to copy the potential, which then refined the lowest. A second search tried more of the waters on each metal, and other ways of sharing them and their protons, at the minima and saddles of the likelier paths, and a third did so again at those that then seemed to decide the barrier. DFT converged those that seemed clearly lower, and ωB97M-V chose among them. B3LYP-D4 binds each of a metal's ligands about 10 kJ/mol more weakly than ωB97M-V. That, and its liking for H₃O⁺, were then allowed for in choosing those forms, the paths and the side wells. All structures are closed shells, so no path by way of radicals, or of the solid's own electrons and holes, was searched.", "structures_and_vibrations": "B3LYP-D4 in PySCF, in a C-PCM continuum of water with SMD's radii (but at least 2 Å for metals), then converged the lowest candidates, followed each saddle downhill to both its ends by relaxations in short steps, and gave the vibrations, by differences of its forces. Its basis is def2-SVP on H to F, and def2-TZVP on heavier atoms without the main groups' f functions, with diffuse functions on N, chalcogens and halogens. Every structure, vibration and energy here is from DFT or beyond. ", "energies": "Final energies are single points by PySCF, in the def2-TZVPD basis with density fitting, in SMD's continuum of water at 25 °C, with SMD18's radii for Br and I and at least 2 Å for each metal. Elements past Kr have def2's scalar-relativistic core potentials, and there is no other relativity, no spin–orbit coupling and no counterpoise correction. The second continuum is C-PCM, with 1.2 times the van der Waals radii (1.32 Å for H, and at least 2.4 Å for metals) and no surface tensions. The values in a vacuum are on the same structures. There most ions with two or more negative charges don't bind their last electrons, which only the basis holds in. CCSD(T) is a composite estimate of its basis limit in a vacuum, with ωB97M-V's solvation energy added: Hartree–Fock in quadruple zeta, MP2's correlation extrapolated from triple and quadruple zeta (both by PySCF), and Psi4's DLPNO-CCSD(T) less its local MP2 in triple zeta, with its normal cut-offs, but for a tight one on pairs and looser ones on triples. The bases are jun-cc-pV(n+d)Z for H, B to F and Al to Cl, cc-pwCVnZ for the d block, and aug-cc-pwCVnZ less its highest diffuse shell for the heavier p block, with core potentials from Cu on. The d block's outer cores and the heavier p block's d shells are correlated, and other cores are frozen. On 14 small reactions of ours, the local approximation was 0.014 eV (0.6% of their mean size) from canonical CCSD(T) on average, and at most 0.04 eV (3%), and bound every complex a little too weakly.", "charges_and_bond_orders": "Charges, Wiberg's bond orders (both in intrinsic atomic orbitals) and frontier levels are ωB97M-V's in SMD. Atoms are numbered by their lines in that point's own structure, and angles are in degrees.", "free_energies": "A free energy adds to each method's energy the zero-point and thermal terms of a rigid rotor and harmonic oscillator, with Grimme's free-rotor entropy for soft modes, at 1 mol/L. Each state is the lowest arrangement that was found for it, with no symmetry number or entropy of conformers, so values are for one bond. Changes of conformer and of hydrogen bonds, the moves of protons away from an intermediate's centre or within the reactants' and products' complexes, and a metal's uptake of water are all taken to be fast.", "barriers_and_rates": "The barrier is the largest rise in free energy along the path, from the separate reactants, their complex, or any intermediate that is reached before that rise's top. B3LYP-D4, with estimated thermal terms, judges which minima off the path are so reached. But where such a minimum seemed deep enough to raise the barrier, and its way in lay within about 30 kJ/mol of that top, ωB97M-V at 25 °C settles it for all methods. Every method's barrier is along the path that is lowest by ωB97M-V, which needn't be its own lowest. Rates are Eyring's, with no tunnelling or recrossing. The continuum is that of pure water at 25 °C at every temperature, which is a rough stand-in for a hot or concentrated bath, and its own entropy is counted in the energy. Bringing molecules together costs a gas's entropy here, so a barrier from the separate reactants probably grows too fast with temperature, by roughly 15 kJ/mol in 100 K, and these rates give no reliable activation energy."}, "known_errors": "These calculations missed their check against measurements, in every method. On 31 measured rates of molecules in water, ωB97M-V's barriers are 13 kJ/mol (17%) off on average, which is over a hundredfold in rate. It orders 49 of 53 clearly different pairs of molecules' rates rightly, but its differences are about as far off as the measured ones are large. Against 19 etch rates of Si, Ge and their compounds, each taken as one site's barrier, it's 27 kJ/mol (30%) off, and orders only 16 of 21 clear pairs rightly, so it doesn't predict selectivities. Its 22 activation energies are 30 kJ/mol (51%) too low on average. No molecule tested an oxidation, fluoride's attack on Si, or any bond of Si or Ge but Si–O, and nothing tested HfO₂, ZrO₂, a low-k film or any III–V compound but AlN. For Si–O bonds, ωB97M-V's barriers are 13 kJ/mol (19%) too high on average for four methylsiloxanes with H₃O⁺ and OH⁻, but 30 (30%) too low against six etch rates of silica. In our own tests, three new searches in place of the one, with an earlier and less thorough way of following them up, moved 102 barriers by 4 kJ/mol (6%) on average, 13 of them by over 10, and by at most 26. Converging and vibrating the structures again in a triple-zeta basis on every atom moved 21 smaller cases' barriers by 1.2 kJ/mol (1.4%) on average, and by at most 4. The forces leave out the grid's response. Adding it, on a finer grid, moved 34 structures' free energies by 0.3 kJ/mol on average (0.4% of a typical barrier), and by at most 3.", "separate_reactants": {"about": "The zero of every level is the cluster alone at 1 mol/L, and the etchant together with its waters at 13.8 mol/L, which is pure water's 55.3 shared among such clusters, each in the continuum. Its metal has taken up no more water there, so the other levels include any that it then binds.", "cluster": {"centre": "Si6", "centre's_charge": 2.12, "centre's_neighbours": [{"atoms": "Si6–O5", "group": "O(Al), which leaves", "length_ang": 1.558, "bond_order": 0.91, "charge": -1.07, "hydrogen_bonds_accepted": 0}, {"atoms": "Si6–F7", "group": "F", "length_ang": 1.598, "bond_order": 0.64, "charge": -0.58, "hydrogen_bonds_accepted": 0, "angle_from_the_leaving_atom": 114}, {"atoms": "Si6–F8", "group": "F", "length_ang": 1.596, "bond_order": 0.64, "charge": -0.58, "hydrogen_bonds_accepted": 0, "angle_from_the_leaving_atom": 113}, {"atoms": "Si6–F9", "group": "F", "length_ang": 1.598, "bond_order": 0.64, "charge": -0.58, "hydrogen_bonds_accepted": 0, "angle_from_the_leaving_atom": 114}], "highest_filled_eV": -10.439, "lowest_empty_eV": 0.563}, "etchant_with_its_waters": {"molecules": "4 H₂O", "highest_filled_eV": -11.552}}, "mechanism": "associative: the centre takes a new group, and the bond breaks afterwards", "lowest_path_found": [{"point": "the reactants' complex", "molecules": "AlSiH₃O₄F₃⁻ + 4 H₂O", "free_energy_at_25_C_kJ_per_mol": {"ωB97M-V": 6.9, "PBE0-D3(BJ)": 3.6, "r²SCAN-D4": -0.2, "LC-ωPBE-D3(BJ)": 7.2, "ωB97M-V in C-PCM": 4.9}, "energy_without_thermal_terms_by_ωB97M-V_kJ_per_mol": -47.9, "centre": "Si6", "centre's_charge": 2.11, "centre's_neighbours": [{"atoms": "Si6–O5", "group": "O(Al), which leaves", "length_ang": 1.554, "bond_order": 0.91, "charge": -1.05, "hydrogen_bonds_accepted": 0}, {"atoms": "Si6–F7", "group": "F", "length_ang": 1.596, "bond_order": 0.64, "charge": -0.57, "hydrogen_bonds_accepted": 0, "angle_from_the_leaving_atom": 114}, {"atoms": "Si6–F8", "group": "F", "length_ang": 1.597, "bond_order": 0.64, "charge": -0.58, "hydrogen_bonds_accepted": 0, "angle_from_the_leaving_atom": 112}, {"atoms": "Si6–F9", "group": "F", "length_ang": 1.597, "bond_order": 0.63, "charge": -0.57, "hydrogen_bonds_accepted": 0, "angle_from_the_leaving_atom": 115}]}, {"point": "saddle 1", "what": "Between the two ends of its descents, Si6–O13 forms.", "unstable_mode_per_cm": "77i", "that_mode_mostly_changes": ["Si6–O13"], "free_energy_at_25_C_kJ_per_mol": {"ωB97M-V": 20.9, "PBE0-D3(BJ)": 21.0, "r²SCAN-D4": 14.9, "LC-ωPBE-D3(BJ)": 24.4, "ωB97M-V in C-PCM": 12.9}, "energy_without_thermal_terms_by_ωB97M-V_kJ_per_mol": -36.0, "centre": "Si6", "centre's_charge": 2.07, "centre's_neighbours": [{"atoms": "Si6–O5", "group": "O(Al), which leaves", "length_ang": 1.562, "bond_order": 0.89, "charge": -1.06, "hydrogen_bonds_accepted": 0}, {"atoms": "Si6–F7", "group": "F", "length_ang": 1.629, "bond_order": 0.59, "charge": -0.59, "hydrogen_bonds_accepted": 1, "angle_from_the_leaving_atom": 107}, {"atoms": "Si6–F8", "group": "F", "length_ang": 1.598, "bond_order": 0.64, "charge": -0.58, "hydrogen_bonds_accepted": 0, "angle_from_the_leaving_atom": 117}, {"atoms": "Si6–F9", "group": "F", "length_ang": 1.599, "bond_order": 0.63, "charge": -0.58, "hydrogen_bonds_accepted": 0, "angle_from_the_leaving_atom": 119}, {"atoms": "Si6–O13", "group": "OH₂", "length_ang": 2.586, "bond_order": 0.13, "charge": -0.8, "hydrogen_bonds_accepted": 0, "angle_from_the_leaving_atom": 83}]}, {"point": "intermediate 1", "what": "an adduct", "molecules": "AlSiH₅O₅F₃⁻ + 3 H₂O", "free_energy_at_25_C_kJ_per_mol": {"ωB97M-V": 14.3, "PBE0-D3(BJ)": 11.8, "r²SCAN-D4": 4.7, "LC-ωPBE-D3(BJ)": 13.2, "ωB97M-V in C-PCM": 5.9}, "energy_without_thermal_terms_by_ωB97M-V_kJ_per_mol": -49.0, "centre": "Si6", "centre's_charge": 2.02, "centre's_neighbours": [{"atoms": "Si6–O5", "group": "O(Al), which leaves", "length_ang": 1.591, "bond_order": 0.81, "charge": -1.08, "hydrogen_bonds_accepted": 0}, {"atoms": "Si6–F7", "group": "F", "length_ang": 1.632, "bond_order": 0.59, "charge": -0.6, "hydrogen_bonds_accepted": 0, "angle_from_the_leaving_atom": 122}, {"atoms": "Si6–F8", "group": "F", "length_ang": 1.696, "bond_order": 0.52, "charge": -0.62, "hydrogen_bonds_accepted": 1, "angle_from_the_leaving_atom": 96}, {"atoms": "Si6–F9", "group": "F", "length_ang": 1.63, "bond_order": 0.6, "charge": -0.6, "hydrogen_bonds_accepted": 0, "angle_from_the_leaving_atom": 120}, {"atoms": "Si6–O13", "group": "OH₂", "length_ang": 1.911, "bond_order": 0.4, "charge": -0.73, "hydrogen_bonds_accepted": 0, "angle_from_the_leaving_atom": 93}], "imaginary_modes_counted_as_real_per_cm": ["16i"]}, {"point": "saddle 2", "what": "Between the two ends of its descents, H23 moves from O13 to O12.", "unstable_mode_per_cm": "466i", "that_mode_mostly_changes": ["O13–H23", "O12–H23"], "free_energy_at_25_C_kJ_per_mol": {"ωB97M-V": 31.7, "PBE0-D3(BJ)": 24.6, "r²SCAN-D4": 15.1, "LC-ωPBE-D3(BJ)": 26.8, "ωB97M-V in C-PCM": 28.7}, "energy_without_thermal_terms_by_ωB97M-V_kJ_per_mol": -29.0, "centre": "Si6", "centre's_charge": 2.0, "centre's_neighbours": [{"atoms": "Si6–O5", "group": "O(Al), which leaves", "length_ang": 1.604, "bond_order": 0.79, "charge": -1.08, "hydrogen_bonds_accepted": 0}, {"atoms": "Si6–F7", "group": "F", "length_ang": 1.645, "bond_order": 0.58, "charge": -0.61, "hydrogen_bonds_accepted": 0, "angle_from_the_leaving_atom": 123}, {"atoms": "Si6–F8", "group": "F", "length_ang": 1.724, "bond_order": 0.49, "charge": -0.62, "hydrogen_bonds_accepted": 1, "angle_from_the_leaving_atom": 94}, {"atoms": "Si6–F9", "group": "F", "length_ang": 1.642, "bond_order": 0.59, "charge": -0.61, "hydrogen_bonds_accepted": 0, "angle_from_the_leaving_atom": 122}, {"atoms": "Si6–O13", "group": "OH", "length_ang": 1.816, "bond_order": 0.49, "charge": -0.81, "hydrogen_bonds_accepted": 1, "angle_from_the_leaving_atom": 91}], "other_changing_bonds": [{"atoms": "O12–H23", "length_ang": 1.162, "bond_order": 0.47}, {"atoms": "O13–H23", "length_ang": 1.262, "bond_order": 0.37}]}, {"point": "intermediate 2", "what": "an adduct", "molecules": "AlSiH₅O₅F₃⁻ + 3 H₂O", "free_energy_at_25_C_kJ_per_mol": {"ωB97M-V": 7.2, "PBE0-D3(BJ)": 5.8, "r²SCAN-D4": -1.5, "LC-ωPBE-D3(BJ)": 6.4, "ωB97M-V in C-PCM": 8.6}, "energy_without_thermal_terms_by_ωB97M-V_kJ_per_mol": -67.6, "centre": "Si6", "centre's_charge": 1.98, "centre's_neighbours": [{"atoms": "Si6–O5", "group": "O(Al), which leaves", "length_ang": 1.619, "bond_order": 0.77, "charge": -1.08, "hydrogen_bonds_accepted": 0}, {"atoms": "Si6–F7", "group": "F", "length_ang": 1.728, "bond_order": 0.47, "charge": -0.63, "hydrogen_bonds_accepted": 1, "angle_from_the_leaving_atom": 94}, {"atoms": "Si6–F8", "group": "F", "length_ang": 1.642, "bond_order": 0.59, "charge": -0.6, "hydrogen_bonds_accepted": 0, "angle_from_the_leaving_atom": 117}, {"atoms": "Si6–F9", "group": "F", "length_ang": 1.763, "bond_order": 0.45, "charge": -0.63, "hydrogen_bonds_accepted": 1, "angle_from_the_leaving_atom": 93}, {"atoms": "Si6–O12", "group": "OH", "length_ang": 1.684, "bond_order": 0.67, "charge": -0.89, "hydrogen_bonds_accepted": 1, "angle_from_the_leaving_atom": 123}]}, {"point": "saddle 3", "what": "Between the two ends of its descents, H23 moves from O12 to O5.", "unstable_mode_per_cm": "600i", "that_mode_mostly_changes": ["O12–H23", "O5–H23"], "free_energy_at_25_C_kJ_per_mol": {"ωB97M-V": 18.7, "PBE0-D3(BJ)": 13.4, "r²SCAN-D4": 3.9, "LC-ωPBE-D3(BJ)": 14.0, "ωB97M-V in C-PCM": 17.7}, "energy_without_thermal_terms_by_ωB97M-V_kJ_per_mol": -38.9, "centre": "Si6", "centre's_charge": 2.0, "centre's_neighbours": [{"atoms": "Si6–O5", "group": "OH(Al), which leaves", "length_ang": 1.68, "bond_order": 0.63, "charge": -0.96, "hydrogen_bonds_accepted": 0}, {"atoms": "Si6–F7", "group": "F", "length_ang": 1.692, "bond_order": 0.51, "charge": -0.65, "hydrogen_bonds_accepted": 0, "angle_from_the_leaving_atom": 91}, {"atoms": "Si6–F8", "group": "F", "length_ang": 1.642, "bond_order": 0.59, "charge": -0.6, "hydrogen_bonds_accepted": 0, "angle_from_the_leaving_atom": 117}, {"atoms": "Si6–F9", "group": "F", "length_ang": 1.726, "bond_order": 0.48, "charge": -0.63, "hydrogen_bonds_accepted": 0, "angle_from_the_leaving_atom": 90}, {"atoms": "Si6–O13", "group": "OH", "length_ang": 1.666, "bond_order": 0.72, "charge": -0.92, "hydrogen_bonds_accepted": 0, "angle_from_the_leaving_atom": 122}], "other_changing_bonds": [{"atoms": "O5–H23", "length_ang": 1.194, "bond_order": 0.42}, {"atoms": "O12–H23", "length_ang": 1.228, "bond_order": 0.4}]}, {"point": "intermediate 3", "what": "an adduct", "molecules": "AlSiH₅O₅F₃⁻ + 3 H₂O", "free_energy_at_25_C_kJ_per_mol": {"ωB97M-V": 10.3, "PBE0-D3(BJ)": 10.5, "r²SCAN-D4": 2.0, "LC-ωPBE-D3(BJ)": 8.7, "ωB97M-V in C-PCM": 9.9}, "energy_without_thermal_terms_by_ωB97M-V_kJ_per_mol": -55.0, "centre": "Si6", "centre's_charge": 2.02, "centre's_neighbours": [{"atoms": "Si6–O5", "group": "OH(Al), which leaves", "length_ang": 1.709, "bond_order": 0.58, "charge": -0.88, "hydrogen_bonds_accepted": 0}, {"atoms": "Si6–F7", "group": "F", "length_ang": 1.706, "bond_order": 0.49, "charge": -0.62, "hydrogen_bonds_accepted": 0, "angle_from_the_leaving_atom": 87}, {"atoms": "Si6–F8", "group": "F", "length_ang": 1.681, "bond_order": 0.52, "charge": -0.64, "hydrogen_bonds_accepted": 0, "angle_from_the_leaving_atom": 90}, {"atoms": "Si6–F9", "group": "F", "length_ang": 1.637, "bond_order": 0.6, "charge": -0.6, "hydrogen_bonds_accepted": 0, "angle_from_the_leaving_atom": 117}, {"atoms": "Si6–O13", "group": "OH", "length_ang": 1.659, "bond_order": 0.73, "charge": -0.92, "hydrogen_bonds_accepted": 0, "angle_from_the_leaving_atom": 122}]}, {"point": "saddle 4", "what": "Between the two ends of its descents, Si6–O11 forms.", "unstable_mode_per_cm": "87i", "that_mode_mostly_changes": ["Si6–O11"], "free_energy_at_25_C_kJ_per_mol": {"ωB97M-V": 30.1, "PBE0-D3(BJ)": 37.1, "r²SCAN-D4": 25.7, "LC-ωPBE-D3(BJ)": 32.5, "ωB97M-V in C-PCM": 27.3}, "energy_without_thermal_terms_by_ωB97M-V_kJ_per_mol": -30.3, "centre": "Si6", "centre's_charge": 2.0, "centre's_neighbours": [{"atoms": "Si6–O5", "group": "OH(Al), which leaves", "length_ang": 1.756, "bond_order": 0.53, "charge": -0.88, "hydrogen_bonds_accepted": 0}, {"atoms": "Si6–F7", "group": "F", "length_ang": 1.686, "bond_order": 0.51, "charge": -0.61, "hydrogen_bonds_accepted": 0, "angle_from_the_leaving_atom": 86}, {"atoms": "Si6–F8", "group": "F", "length_ang": 1.667, "bond_order": 0.54, "charge": -0.63, "hydrogen_bonds_accepted": 0, "angle_from_the_leaving_atom": 88}, {"atoms": "Si6–F9", "group": "F", "length_ang": 1.662, "bond_order": 0.57, "charge": -0.62, "hydrogen_bonds_accepted": 0, "angle_from_the_leaving_atom": 150}, {"atoms": "Si6–O11", "group": "OH₂", "length_ang": 2.701, "bond_order": 0.1, "charge": -0.79, "hydrogen_bonds_accepted": 0, "angle_from_the_leaving_atom": 75}, {"atoms": "Si6–O13", "group": "OH", "length_ang": 1.666, "bond_order": 0.69, "charge": -0.93, "hydrogen_bonds_accepted": 0, "angle_from_the_leaving_atom": 105}]}, {"point": "intermediate 4", "what": "an adduct", "molecules": "AlSiH₇O₆F₃⁻ + 2 H₂O", "free_energy_at_25_C_kJ_per_mol": {"ωB97M-V": 24.7, "PBE0-D3(BJ)": 29.2, "r²SCAN-D4": 19.3, "LC-ωPBE-D3(BJ)": 23.1, "ωB97M-V in C-PCM": 20.4}, "energy_without_thermal_terms_by_ωB97M-V_kJ_per_mol": -46.8, "centre": "Si6", "centre's_charge": 1.96, "centre's_neighbours": [{"atoms": "Si6–O5", "group": "OH(Al), which leaves", "length_ang": 1.85, "bond_order": 0.42, "charge": -0.85, "hydrogen_bonds_accepted": 0}, {"atoms": "Si6–F7", "group": "F", "length_ang": 1.688, "bond_order": 0.53, "charge": -0.64, "hydrogen_bonds_accepted": 0, "angle_from_the_leaving_atom": 178}, {"atoms": "Si6–F8", "group": "F", "length_ang": 1.692, "bond_order": 0.52, "charge": -0.65, "hydrogen_bonds_accepted": 0, "angle_from_the_leaving_atom": 89}, {"atoms": "Si6–F9", "group": "F", "length_ang": 1.69, "bond_order": 0.52, "charge": -0.64, "hydrogen_bonds_accepted": 0, "angle_from_the_leaving_atom": 88}, {"atoms": "Si6–O11", "group": "OH₂", "length_ang": 1.886, "bond_order": 0.41, "charge": -0.72, "hydrogen_bonds_accepted": 0, "angle_from_the_leaving_atom": 89}, {"atoms": "Si6–O13", "group": "OH", "length_ang": 1.732, "bond_order": 0.59, "charge": -0.92, "hydrogen_bonds_accepted": 1, "angle_from_the_leaving_atom": 87}]}, {"point": "saddle 5", "what": "Between the two ends of its descents, H14 moves from O11 to O1.", "unstable_mode_per_cm": "588i", "that_mode_mostly_changes": ["O11–H14", "O1–H14"], "free_energy_at_25_C_kJ_per_mol": {"ωB97M-V": 29.9, "PBE0-D3(BJ)": 29.9, "r²SCAN-D4": 18.9, "LC-ωPBE-D3(BJ)": 25.3, "ωB97M-V in C-PCM": 26.6}, "energy_without_thermal_terms_by_ωB97M-V_kJ_per_mol": -34.3, "note": "By ωB97M-V, with the thermal terms, it lies under a neighbouring minimum, and so is no barrier from that side.", "centre": "Si6", "centre's_charge": 1.95, "centre's_neighbours": [{"atoms": "Si6–O5", "group": "OH(Al), which leaves", "length_ang": 1.875, "bond_order": 0.41, "charge": -0.85, "hydrogen_bonds_accepted": 0}, {"atoms": "Si6–F7", "group": "F", "length_ang": 1.708, "bond_order": 0.51, "charge": -0.65, "hydrogen_bonds_accepted": 0, "angle_from_the_leaving_atom": 88}, {"atoms": "Si6–F8", "group": "F", "length_ang": 1.695, "bond_order": 0.52, "charge": -0.65, "hydrogen_bonds_accepted": 0, "angle_from_the_leaving_atom": 179}, {"atoms": "Si6–F9", "group": "F", "length_ang": 1.698, "bond_order": 0.51, "charge": -0.65, "hydrogen_bonds_accepted": 0, "angle_from_the_leaving_atom": 87}, {"atoms": "Si6–O11", "group": "OH", "length_ang": 1.827, "bond_order": 0.46, "charge": -0.79, "hydrogen_bonds_accepted": 1, "angle_from_the_leaving_atom": 89}, {"atoms": "Si6–O13", "group": "OH", "length_ang": 1.735, "bond_order": 0.58, "charge": -0.91, "hydrogen_bonds_accepted": 1, "angle_from_the_leaving_atom": 88}], "other_changing_bonds": [{"atoms": "O1–H14", "length_ang": 1.195, "bond_order": 0.42}, {"atoms": "O11–H14", "length_ang": 1.218, "bond_order": 0.4}]}, {"point": "intermediate 5", "what": "an adduct", "molecules": "AlSiH₇O₆F₃⁻ + 2 H₂O", "free_energy_at_25_C_kJ_per_mol": {"ωB97M-V": 34.2, "PBE0-D3(BJ)": 35.9, "r²SCAN-D4": 25.8, "LC-ωPBE-D3(BJ)": 30.9, "ωB97M-V in C-PCM": 32.6}, "energy_without_thermal_terms_by_ωB97M-V_kJ_per_mol": -35.5, "centre": "Si6", "centre's_charge": 1.95, "centre's_neighbours": [{"atoms": "Si6–O5", "group": "OH(Al), which leaves", "length_ang": 1.916, "bond_order": 0.38, "charge": -0.86, "hydrogen_bonds_accepted": 0}, {"atoms": "Si6–F7", "group": "F", "length_ang": 1.713, "bond_order": 0.5, "charge": -0.65, "hydrogen_bonds_accepted": 0, "angle_from_the_leaving_atom": 87}, {"atoms": "Si6–F8", "group": "F", "length_ang": 1.7, "bond_order": 0.52, "charge": -0.65, "hydrogen_bonds_accepted": 0, "angle_from_the_leaving_atom": 176}, {"atoms": "Si6–F9", "group": "F", "length_ang": 1.703, "bond_order": 0.51, "charge": -0.65, "hydrogen_bonds_accepted": 0, "angle_from_the_leaving_atom": 85}, {"atoms": "Si6–O11", "group": "OH", "length_ang": 1.779, "bond_order": 0.52, "charge": -0.87, "hydrogen_bonds_accepted": 1, "angle_from_the_leaving_atom": 89}, {"atoms": "Si6–O13", "group": "OH", "length_ang": 1.742, "bond_order": 0.57, "charge": -0.91, "hydrogen_bonds_accepted": 1, "angle_from_the_leaving_atom": 89}]}, {"point": "saddle 6", "what": "Between the two ends of its descents, Si6–O5 breaks.", "unstable_mode_per_cm": "81i", "that_mode_mostly_changes": ["O5–Si6"], "free_energy_at_25_C_kJ_per_mol": {"ωB97M-V": 48.0, "PBE0-D3(BJ)": 51.5, "r²SCAN-D4": 41.5, "LC-ωPBE-D3(BJ)": 49.7, "ωB97M-V in C-PCM": 48.2}, "energy_without_thermal_terms_by_ωB97M-V_kJ_per_mol": -21.6, "centre": "Si6", "centre's_charge": 1.98, "centre's_neighbours": [{"atoms": "Si6–O5", "group": "OH(Al), which leaves", "length_ang": 2.602, "bond_order": 0.11, "charge": -0.94, "hydrogen_bonds_accepted": 0}, {"atoms": "Si6–F7", "group": "F", "length_ang": 1.709, "bond_order": 0.49, "charge": -0.62, "hydrogen_bonds_accepted": 1, "angle_from_the_leaving_atom": 86}, {"atoms": "Si6–F8", "group": "F", "length_ang": 1.653, "bond_order": 0.56, "charge": -0.62, "hydrogen_bonds_accepted": 0, "angle_from_the_leaving_atom": 179}, {"atoms": "Si6–F9", "group": "F", "length_ang": 1.687, "bond_order": 0.52, "charge": -0.64, "hydrogen_bonds_accepted": 0, "angle_from_the_leaving_atom": 84}, {"atoms": "Si6–O11", "group": "OH", "length_ang": 1.722, "bond_order": 0.61, "charge": -0.86, "hydrogen_bonds_accepted": 1, "angle_from_the_leaving_atom": 78}, {"atoms": "Si6–O13", "group": "OH", "length_ang": 1.691, "bond_order": 0.68, "charge": -0.93, "hydrogen_bonds_accepted": 0, "angle_from_the_leaving_atom": 78}]}, {"point": "the products' complex", "molecules": "SiH₂O₂F₃⁻ + AlH₅O₄ + 2 H₂O", "free_energy_at_25_C_kJ_per_mol": {"ωB97M-V": 14.4, "PBE0-D3(BJ)": 11.6, "r²SCAN-D4": 5.7, "LC-ωPBE-D3(BJ)": 13.6, "ωB97M-V in C-PCM": 13.6}, "energy_without_thermal_terms_by_ωB97M-V_kJ_per_mol": -50.2, "centre": "Si6", "centre's_charge": 1.99, "centre's_neighbours": [{"atoms": "Si6–O5", "group": "OH(Al), which leaves", "length_ang": 5.467, "bond_order": 0, "charge": -0.95, "hydrogen_bonds_accepted": 1}, {"atoms": "Si6–F7", "group": "F", "length_ang": 1.644, "bond_order": 0.58, "charge": -0.61, "hydrogen_bonds_accepted": 0}, {"atoms": "Si6–F8", "group": "F", "length_ang": 1.703, "bond_order": 0.5, "charge": -0.66, "hydrogen_bonds_accepted": 0}, {"atoms": "Si6–F9", "group": "F", "length_ang": 1.748, "bond_order": 0.45, "charge": -0.61, "hydrogen_bonds_accepted": 1}, {"atoms": "Si6–O11", "group": "OH", "length_ang": 1.647, "bond_order": 0.75, "charge": -0.95, "hydrogen_bonds_accepted": 0}, {"atoms": "Si6–O13", "group": "OH", "length_ang": 1.681, "bond_order": 0.67, "charge": -0.9, "hydrogen_bonds_accepted": 1}]}], "barrier": {"at_25_C_kJ_per_mol": {"ωB97M-V": 48.0, "PBE0-D3(BJ)": 51.5, "r²SCAN-D4": 43.0, "LC-ωPBE-D3(BJ)": 49.7, "ωB97M-V in C-PCM": 48.2}, "range_over_the_methods_kJ_per_mol": 8.5, "that_range_as_percent_of_ωB97M-V's_barrier": 18, "by_ωB97M-V_it_runs": "from the separate reactants to saddle 6", "its_parts_by_ωB97M-V_kJ_per_mol": {"energy_in_a_vacuum": -40.6, "the_continuum": 19.0, "zero_point_energy": 12.7, "thermal_enthalpy": -7.1, "minus_T_times_entropy": 64.1}, "the_same_rise_by_the_structures'_B3LYP-D4_kJ_per_mol": 50.6}, "rates": [{"celsius": 25, "barrier_by_ωB97M-V_kJ_per_mol": 48.0, "log10_of_the_rate_per_second_in_pure_water": {"ωB97M-V": 4.4, "PBE0-D3(BJ)": 3.8, "r²SCAN-D4": 5.3, "LC-ωPBE-D3(BJ)": 4.1, "ωB97M-V in C-PCM": 4.3}}, {"celsius": 80, "barrier_by_ωB97M-V_kJ_per_mol": 59.7, "log10_of_the_rate_per_second_in_pure_water": {"ωB97M-V": 4.0, "PBE0-D3(BJ)": 3.5, "r²SCAN-D4": 5.0, "LC-ωPBE-D3(BJ)": 3.8, "ωB97M-V in C-PCM": 4.0}}, {"celsius": 160, "barrier_by_ωB97M-V_kJ_per_mol": 76.7, "log10_of_the_rate_per_second_in_pure_water": {"ωB97M-V": 3.7, "PBE0-D3(BJ)": 3.3, "r²SCAN-D4": 4.5, "LC-ωPBE-D3(BJ)": 3.5, "ωB97M-V in C-PCM": 3.7}}], "another_path": {"mechanism": "associative: the centre takes a new group, and the bond breaks afterwards", "points": ["the reactants' complex", "saddle 1", "intermediate 1", "saddle 2", "intermediate 2", "saddle 3", "intermediate 3", {"point": "saddle 7", "what": "Between the two ends of its descents, Si6–O5 breaks and H18 moves from O10 to O3.", "unstable_mode_per_cm": "69i", "that_mode_mostly_changes": ["O5–Si6"], "free_energy_at_25_C_kJ_per_mol": {"ωB97M-V": 53.1, "PBE0-D3(BJ)": 50.3, "r²SCAN-D4": 42.7, "LC-ωPBE-D3(BJ)": 55.6, "ωB97M-V in C-PCM": 48.9}, "energy_without_thermal_terms_by_ωB97M-V_kJ_per_mol": -1.9, "centre": "Si6", "centre's_charge": 2.09, "centre's_neighbours": [{"atoms": "Si6–O5", "group": "OH(Al), which leaves", "length_ang": 2.766, "bond_order": 0.09, "charge": -0.99, "hydrogen_bonds_accepted": 0}, {"atoms": "Si6–F7", "group": "F", "length_ang": 1.593, "bond_order": 0.64, "charge": -0.57, "hydrogen_bonds_accepted": 0, "angle_from_the_leaving_atom": 74}, {"atoms": "Si6–F8", "group": "F", "length_ang": 1.593, "bond_order": 0.64, "charge": -0.57, "hydrogen_bonds_accepted": 0, "angle_from_the_leaving_atom": 75}, {"atoms": "Si6–F9", "group": "F", "length_ang": 1.608, "bond_order": 0.62, "charge": -0.59, "hydrogen_bonds_accepted": 0, "angle_from_the_leaving_atom": 173}, {"atoms": "Si6–O10", "group": "OH", "length_ang": 1.588, "bond_order": 0.86, "charge": -0.94, "hydrogen_bonds_accepted": 1, "angle_from_the_leaving_atom": 81}], "other_changing_bonds": [{"atoms": "O3–H18", "length_ang": 1.417, "bond_order": 0.24}, {"atoms": "O10–H18", "length_ang": 1.063, "bond_order": 0.58}]}, "the products' complex"], "barrier_at_25_C_kJ_per_mol": {"ωB97M-V": 53.1, "PBE0-D3(BJ)": 50.3, "r²SCAN-D4": 44.2, "LC-ωPBE-D3(BJ)": 55.6, "ωB97M-V in C-PCM": 48.9}}, "net_reaction": {"about": "That bond's reaction with the neutral reagent, between separate molecules in the continuum with no explicit water, each at 1 mol/L but for water, which is pure. Against eight measured equilibria, ωB97M-V's net reactions are 28 kJ/mol (109%) too favourable for the four in which HF replaces a borate's OH, and 6 (47%) off on average for the rest.", "smiles": "O + [OH][Al-]([OH])([OH])[O][Si](F)(F)F >> O[Si](F)(F)F + [OH][Al-]([OH])([OH])[OH]", "free_energy_at_25_C_kJ_per_mol": {"ωB97M-V": 41.5, "PBE0-D3(BJ)": 41.9, "r²SCAN-D4": 41.4, "LC-ωPBE-D3(BJ)": 42.9, "CCSD(T)": 42.7, "ωB97M-V in C-PCM": 47.9}, "energy_without_thermal_terms_by_ωB97M-V_kJ_per_mol": 60.5}, "other_saddles_or_held_points": {"about": "These are the structures' own B3LYP-D4 energies, with no thermal terms, above the reactants' complex. None is on the paths above.", "list": [{"between": ["the products' complex", "intermediate 4"], "is_a_saddle": true, "energy_kJ_per_mol": 49.8, "changing_bonds_ang": ["O–Si 2.94"]}]}, "starts_in_the_search": 9722, "series": ["SiF₃ bound to a metal through O, in which what changes is the group that leaves", "SiF₃–OAl(OH)₃⁻ with each etchant"], "structures_ang": {"the separate cluster": ["O 0.251 -2.319 -0.936", "Al 0.578 -0.609 -0.702", "O 2.330 -0.507 -0.770", "O -0.281 0.478 -1.791", "O -0.008 -0.087 0.903", "Si -0.920 0.915 1.673", "F -2.454 0.888 1.229", "F -0.944 0.640 3.246", "F -0.482 2.444 1.530", "H -0.675 -2.593 -0.948", "H 2.725 0.372 -0.695", "H -0.120 0.378 -2.739"], "the reactants' complex": ["O 1.303 -1.884 1.171", "Al 0.920 -0.198 0.832", "O 2.161 0.950 1.317", "O -0.707 0.258 1.375", "O 0.837 -0.081 -0.922", "Si 0.147 0.054 -2.309", "F -0.221 -1.338 -2.994", "F 1.070 0.798 -3.379", "F -1.214 0.890 -2.303", "O -1.436 2.626 0.267", "O -0.409 -3.476 -0.200", "O -2.358 -1.429 -0.127", "O 1.300 3.377 0.252", "H 1.425 -2.159 2.089", "H 2.375 1.024 2.257", "H -0.911 0.206 2.318", "H -1.223 1.753 0.691", "H -1.706 2.395 -0.635", "H 0.262 -2.942 0.303", "H -0.023 -3.596 -1.080", "H -1.855 -0.793 0.431", "H -1.738 -2.186 -0.216", "H 1.668 2.553 0.647", "H 0.335 3.200 0.214"], "saddle 1": ["O 1.727 -2.013 1.110", "Al 1.155 -0.712 0.068", "O 1.968 0.823 0.391", "O 1.256 -1.046 -1.659", "O -0.570 -0.616 0.392", "Si -1.869 0.028 0.973", "F -2.169 -0.727 2.385", "F -3.245 -0.279 0.221", "F -1.830 1.538 1.498", "O -0.918 -0.376 -3.075", "O 0.106 -2.515 3.250", "O 0.611 2.880 -0.694", "O -1.742 1.473 -1.167", "H 2.678 -2.114 1.249", "H 2.202 1.008 1.311", "H 2.119 -1.019 -2.092", "H -0.071 -0.630 -2.614", "H -0.641 0.036 -3.906", "H 0.712 -2.338 2.487", "H -0.682 -1.983 3.055", "H 0.487 3.555 -0.011", "H 1.141 2.159 -0.255", "H -0.934 2.019 -1.029", "H -1.493 0.848 -1.887"], "intermediate 1": ["O -1.022 1.454 1.368", "Al -1.356 0.369 0.004", "O -1.890 -1.181 0.671", "O -2.459 1.091 -1.169", "O 0.069 -0.004 -0.922", "Si 1.626 -0.180 -1.198", "F 2.710 0.947 -0.729", "F 1.614 0.470 -2.764", "F 2.190 -1.598 -1.773", "O 1.365 0.819 2.377", "O 0.180 -2.829 0.972", "O -0.911 1.781 -3.369", "O 1.955 -0.944 0.523", "H -1.053 2.404 1.189", "H -2.594 -1.187 1.332", "H -3.205 1.620 -0.859", "H 1.233 0.420 3.250", "H 0.453 1.093 2.067", "H 0.207 -3.177 1.876", "H -0.647 -2.267 0.924", "H -0.079 1.324 -3.150", "H -1.502 1.577 -2.605", "H 1.335 -1.717 0.716", "H 1.784 -0.285 1.270"], "saddle 2": ["O 1.377 -1.438 0.416", "Al 1.195 -0.134 -0.773", "O 2.072 1.263 -0.104", "O 1.687 -0.630 -2.393", "O -0.447 0.413 -0.923", "Si -1.959 0.409 -0.387", "F -2.438 -0.464 0.922", "F -2.445 -0.913 -1.381", "F -3.141 1.306 -1.089", "O -0.597 -2.026 -3.182", "O 0.661 -0.616 2.856", "O 0.500 1.837 1.884", "O -1.619 1.818 0.709", "H 1.063 -2.316 0.163", "H 3.004 1.151 0.126", "H 2.531 -1.090 -2.493", "H 0.254 -1.573 -2.974", "H -1.232 -1.628 -2.555", "H -0.213 -0.977 3.071", "H 0.899 -1.011 1.968", "H 0.532 0.955 2.369", "H 1.189 1.720 1.142", "H -0.528 1.844 1.341", "H -2.345 2.099 1.286"], "intermediate 2": ["O 1.566 -0.695 -0.278", "Al 0.672 -0.719 1.355", "O 1.382 0.555 2.327", "O 0.935 -2.293 2.056", "O -0.968 -0.321 0.995", "Si -1.986 0.229 -0.138", "F -1.985 1.845 0.475", "F -3.593 0.146 0.188", "F -2.136 -1.350 -0.908", "O 0.221 -2.330 -1.840", "O 0.546 2.856 1.097", "O -1.468 0.860 -1.612", "O 1.204 1.676 -1.328", "H 1.156 -1.348 -0.929", "H 2.308 0.483 2.595", "H 0.497 -3.051 1.647", "H 0.340 -3.265 -1.611", "H -0.679 -2.095 -1.520", "H 0.905 2.094 1.619", "H -0.386 2.604 0.940", "H 0.271 1.492 -1.582", "H -1.433 0.200 -2.319", "H 1.099 2.211 -0.502", "H 1.532 0.216 -0.728"], "saddle 3": ["O 0.316 1.157 1.983", "Al -0.854 0.092 1.200", "O -2.464 0.545 1.717", "O -0.371 -1.576 1.536", "O -0.578 0.409 -0.564", "Si -1.615 0.103 -1.850", "F -0.657 1.040 -2.884", "F -2.865 1.144 -2.073", "F -2.631 -0.824 -0.807", "O 2.521 2.084 0.848", "O 1.930 -2.018 0.186", "O 1.795 0.350 -1.022", "O -1.410 -1.204 -2.862", "H 0.365 1.130 2.948", "H -3.179 0.133 1.213", "H -1.011 -2.274 1.339", "H 2.390 3.011 0.599", "H 1.688 1.815 1.334", "H 1.990 -0.538 -0.599", "H 2.639 -2.140 0.835", "H 2.188 1.035 -0.405", "H 1.095 -1.916 0.724", "H 0.584 0.443 -0.839", "H -1.865 -2.003 -2.559"], "intermediate 3": ["O -0.040 -1.282 1.713", "Al -0.994 0.131 1.283", "O -0.206 1.547 1.966", "O -2.688 0.155 1.703", "O -0.754 0.244 -0.545", "Si -1.213 -0.897 -1.732", "F -2.086 -1.702 -0.507", "F -0.372 -0.022 -2.895", "F -2.617 -0.623 -2.529", "O 2.323 1.608 0.921", "O 2.361 -1.165 0.471", "O 0.794 2.175 -1.227", "O -0.303 -2.243 -2.063", "H 0.061 -1.491 2.651", "H -0.652 2.401 1.891", "H -3.240 -0.512 1.274", "H 2.454 0.648 0.746", "H 1.459 1.634 1.408", "H 2.187 -1.368 -0.461", "H 1.480 -1.271 0.921", "H 1.492 2.050 -0.528", "H 1.228 1.985 -2.073", "H -0.152 1.014 -0.868", "H -0.522 -3.014 -1.520"], "saddle 4": ["O 1.269 -0.960 -1.980", "Al 0.574 -1.332 -0.404", "O -0.165 -2.912 -0.494", "O 1.803 -1.053 0.821", "O -0.640 -0.010 -0.028", "Si -1.760 0.094 1.320", "F -1.183 -1.426 1.767", "F -1.926 1.719 0.990", "F -2.052 0.410 2.925", "O 2.206 1.522 -2.273", "O 0.624 0.839 2.349", "O -0.317 2.135 -1.494", "O -3.237 -0.366 0.700", "H 0.753 -1.199 -2.762", "H -0.719 -3.155 0.259", "H 2.380 -1.775 1.100", "H 2.418 1.679 -3.205", "H 0.621 2.058 -1.808", "H 0.574 0.585 3.282", "H 1.167 0.132 1.917", "H -0.343 2.926 -0.934", "H -0.551 0.837 -0.577", "H 1.927 0.564 -2.221", "H -3.424 -1.313 0.749"], "intermediate 4": ["O 1.230 -0.988 -2.067", "Al 0.611 -1.773 -0.625", "O 0.308 -3.465 -0.906", "O 1.664 -1.366 0.733", "O -0.927 -0.891 -0.183", "Si -1.518 0.185 1.201", "F -1.996 1.193 2.468", "F -3.099 -0.347 0.917", "F -1.238 -1.106 2.255", "O 0.252 1.619 -1.971", "O 0.278 0.627 1.569", "O 1.491 2.591 0.239", "O -1.606 1.463 0.034", "H 1.046 -1.400 -2.923", "H -0.169 -3.963 -0.229", "H 0.912 -0.145 1.395", "H 0.597 0.698 -2.064", "H 1.192 2.304 -0.664", "H 1.911 -2.064 1.355", "H 0.674 1.411 1.085", "H 2.445 2.422 0.260", "H -1.545 -0.815 -0.928", "H -0.496 1.541 -1.328", "H -2.018 2.268 0.376"], "saddle 5": ["O -1.114 1.064 0.651", "Al -1.027 0.731 -1.109", "O -1.975 -0.697 -1.446", "O -1.500 2.054 -2.132", "O 0.762 0.441 -1.235", "Si 2.191 0.294 -0.028", "F 2.782 1.777 -0.633", "F 3.499 0.187 1.043", "F 3.026 -0.524 -1.260", "O -2.085 -0.927 2.178", "O 1.223 1.263 1.181", "O -0.878 -2.499 0.307", "O 1.461 -1.155 0.585", "H 0.019 1.189 1.011", "H -2.193 -0.907 -2.364", "H -0.957 2.854 -2.133", "H -3.045 -1.049 2.135", "H -1.705 -1.614 1.568", "H -1.550 0.387 1.237", "H 1.464 2.203 1.172", "H -1.327 -2.001 -0.417", "H -0.001 -2.038 0.383", "H 1.105 0.368 -2.139", "H 1.827 -1.401 1.445"], "intermediate 5": ["O -1.125 1.033 0.682", "Al -1.025 0.737 -1.111", "O -1.997 -0.676 -1.428", "O -1.527 2.091 -2.072", "O 0.748 0.443 -1.231", "Si 2.207 0.292 0.002", "F 2.837 1.717 -0.711", "F 3.572 0.180 1.010", "F 2.954 -0.625 -1.224", "O -2.003 -0.974 2.110", "O 1.305 1.293 1.163", "O -0.808 -2.524 0.223", "O 1.469 -1.136 0.671", "H -0.142 1.187 1.017", "H -2.280 -0.857 -2.334", "H -0.975 2.884 -2.082", "H -2.965 -1.097 2.088", "H -1.633 -1.667 1.499", "H -1.531 0.306 1.258", "H 1.564 2.225 1.118", "H -1.272 -2.009 -0.479", "H 0.057 -2.044 0.325", "H 1.093 0.335 -2.131", "H 1.475 -1.114 1.638"], "saddle 6": ["O -0.695 -1.329 0.687", "Al -0.882 -1.125 -1.139", "O -1.419 -2.629 -1.841", "O -2.069 0.126 -1.468", "O 0.746 -0.585 -1.481", "Si 2.400 0.564 0.165", "F 1.058 1.500 0.657", "F 3.450 1.265 1.233", "F 3.522 -0.521 -0.475", "O -2.330 0.114 2.142", "O 1.747 -0.696 1.139", "O -1.648 2.073 0.383", "O 2.583 1.516 -1.221", "H 0.256 -1.081 0.965", "H -0.867 -3.413 -1.721", "H -2.993 -0.135 -1.580", "H -2.010 0.287 3.041", "H -2.142 0.943 1.627", "H -1.332 -0.837 1.296", "H 2.257 -1.516 1.060", "H -1.868 1.439 -0.349", "H -0.679 1.982 0.472", "H 0.958 -0.194 -2.337", "H 1.956 2.251 -1.256"], "the products' complex": ["O 1.908 -1.036 -0.757", "Al 2.127 0.532 -0.007", "O 3.694 0.669 0.743", "O 0.824 0.459 1.299", "O 1.677 1.854 -1.070", "Si -1.559 -2.315 0.357", "F -1.574 -3.796 1.071", "F -2.845 -2.805 -0.645", "F -0.300 -1.878 1.489", "O -0.920 2.012 -1.755", "O -0.586 -2.062 -0.947", "O -1.473 1.503 0.866", "O -2.494 -1.089 1.028", "H 2.471 -1.293 -1.498", "H 3.953 1.516 1.130", "H 0.493 -0.461 1.481", "H -1.114 2.905 -2.077", "H 0.058 2.007 -1.563", "H 2.111 2.711 -0.958", "H 0.331 -1.713 -0.805", "H -1.415 1.722 -0.098", "H -0.045 0.988 1.142", "H -1.934 0.632 0.911", "H -3.391 -1.062 0.663"], "saddle 7": ["O 2.586 0.388 -1.262", "Al 1.157 1.266 -0.699", "O -0.219 0.684 -1.691", "O 1.454 2.988 -0.874", "O 0.628 0.873 0.930", "Si -2.086 1.284 1.268", "F -1.602 0.461 2.543", "F -1.448 2.744 1.276", "F -3.618 1.581 1.657", "O -2.128 0.514 -0.120", "O 2.480 -2.238 -0.692", "O 0.610 -1.954 1.346", "O -1.906 -2.301 0.141", "H 3.451 0.729 -0.996", "H -0.399 1.088 -2.551", "H 0.796 3.591 -0.503", "H 2.128 -2.685 -1.476", "H -1.342 0.586 -0.833", "H 1.254 -2.130 0.622", "H 2.540 -1.275 -0.948", "H 0.638 -0.081 1.152", "H -0.270 -2.140 0.950", "H -2.594 -2.624 0.744", "H -2.109 -1.350 0.017"]}, "run_times": ["search by a learned potential (OrbMol-v2) plus a model of solvation (24 atoms): 757 s on 32 vCPUs (AMD EPYC).", "convergence of saddles, with the descents to their ends, by B3LYP-D4 in C-PCM water, in PySCF, 11 runs (24 atoms): 307 to 792 s each on 8 vCPUs (AMD EPYC, Intel Xeon).", "relaxation of the lowest candidates by B3LYP-D4 in C-PCM water, in PySCF, 8 runs (24 atoms): 51 to 482 s each on 8 vCPUs (AMD EPYC, Intel Xeon).", "search by a learned potential (OrbMol-v2) plus a model of solvation, 5 runs (12 to 24 atoms): 114 to 2,193 s each on 16 vCPUs (AMD EPYC, Intel Xeon).", "vibrations by B3LYP-D4 in C-PCM water, in PySCF, 16 runs (12 to 24 atoms): 115 to 1,517 s each on 16 vCPUs (AMD EPYC, Intel Xeon).", "def2-TZVPD single points in PySCF, in four functionals in SMD water, and in ωB97M-V also in C-PCM and a vacuum, 24 runs (3 to 24 atoms): 18 to 1,630 s each on 4 vCPUs (AMD EPYC, Intel Xeon).", "relaxation of the lowest candidates by B3LYP-D4 in C-PCM water, in PySCF, 5 runs (3 to 12 atoms): 16 to 365 s each on 4 vCPUs (AMD EPYC).", "vibrations by B3LYP-D4 in C-PCM water, in PySCF, 4 runs (3 to 12 atoms): 7 to 235 s each on 4 vCPUs (AMD EPYC, Intel Xeon).", "search by a learned potential (OrbMol-v2) plus a model of solvation, 3 runs (3 to 9 atoms): 10 to 176 s each on 4 vCPUs (AMD EPYC)."]}